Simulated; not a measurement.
{"title": "XeF₂ breaking its Xe–F bond, on bare θ-TaN(0001), ending in Ta", "sort": "an etchant's dissociation", "process": "chemical etching, by neutral molecules or atoms in a vacuum, with no ions, light or solvent", "equation": "the surface + XeF₂(g) → F (on 3 Ta) + XeF (on 3 Ta by its Xe, 3.1 Å away, as an anion with a Bader charge of -0.4)", "notation": "A star marks an atom that is bound to the rest of the solid, a dot a dangling bond, and (g) one molecule or atom in the gas.", "surface": "bare θ-TaN(0001), ending in Ta.", "molecules": ["XeF₂, xenon difluoride"], "series": [{"series": "A molecule breaks one of its bonds on a bare surface (the surface: bare θ-TaN(0001), ending in Ta)", "what_changes": "the etchant", "here": "XeF₂"}, {"series": "A molecule breaks one of its bonds on a bare surface (the etchant: XeF₂)", "what_changes": "the surface and its site", "here": "bare θ-TaN(0001), ending in Ta"}], "method": {"slab": "The slab was cut from the bulk crystal, with 7 atomic layers, and Ta outermost on both sides. The lowest 3 are held at the bulk's places. For this record DFT relaxed all but the 36 held atoms of the slab's 84 (Ta₄₈N₃₆), in a periodic cell of 10.15 by 10.15 Å at 120° (0.89 nm²) that is 27.5 Å high.", "dft": "Plane-wave PAW DFT, with a cutoff of 570 eV (around which the plane waves fade out), a 3×3 mesh of k-points shifted from Γ by 0.5 and 0.5 of a step, Gaussian smearing of 0.2 eV and a dipole correction. Each gas is one molecule in a box, at the same cutoff. Structures were converged on r²SCAN+rVV10's own forces, to 0.03 eV/Å unless a doubt says otherwise, by our optimiser, in which a learned potential only chooses the next point. Each energy is then a single point with a search for lower electronic states, magnetic ones included. The values in rev-vdW-DF2 and RPBE are such single points on r²SCAN+rVV10's structures, and not those methods' own minima or saddles. RPBE has no dispersion term, so can put a state that dispersion binds, as it does a large adsorbed molecule, far too high.", "search": "Paths were searched with the potential PET-MAD (PET-MAD-S 1.6, learned from r²SCAN without spin), with D3(BJ) added. From 1 choice of reacting atoms it relaxed 80 poses with the bonds half made, tried to climb from 12 of them to saddles, and drove the bonds from 10 other starts, and found 10 paths, repeats included. One of the lowest paths was then tried in DFT. A lower path, or another reaction altogether, may exist. Any barrier between the gas and the path's start wasn't searched for in DFT. Beside those counts, a second search from 26 new starts, with another learned potential, offered DFT no further path. The lowest product was sought from poses of the whole gas, and then by 390 relaxations in another learned potential, with the fragments set down at random sites or as in like cases' products. DFT relaxed 4 of the forms that those searches gave. The times that are listed leave out those searches' runs on the potentials.", "zero_point_terms": "They are harmonic, from the vibrations of 7 atoms at and around the reacting bonds, with all the others held.", "warnings": "The optimiser's points go through the program's interface for dynamics, which can warn of a trajectory's energy whenever the search jumps to an unrelated structure. A real change of electronic state at a given structure shows against its single point, and is then listed as a doubt."}, "known_errors": ["This sort of step hasn't been checked against measurements. Where 17 saddles from the same search were set against experiments, mostly for small molecules on silicon and metals, r²SCAN+rVV10's energy from the gas was off by 0.38 eV on average (70% of their mean size), and too low in 16. In a related check of 14 measured bonds of H, O, Cl and I atoms to metals, r²SCAN+rVV10 overbound by a mean 12% (28% in the four with a halogen), where RPBE erred by 5%.", "In a random 44 steps with a whole barrier, a harder search from another seed moved that by a mean 0.04 eV (3%), and lowered no highest saddle by over 0.05 eV, but in two it found only a barrier 0.3 or 0.5 eV (5 or 48%) higher. Of eight with a partial or stray path, it lowered one by 1.05 eV (75% of those barriers' mean). Of 11 with no barrier, it gave a saddle in one. ", "Energies are electronic ones, extrapolated to no smearing, with no zero-point, thermal or entropy terms and no spin–orbit coupling. They hold for this slab and coverage, and the slab's size wasn't varied for this case."], "doubts": ["Some of these results are doubtful; see the notes after them."], "reacting_bonds": {"mechanism_searched": "One Xe–F bond parts. The halves were drawn towards open atoms of the surface, but are free to end anywhere, or to part further.", "site_and_mechanism": "with only F drawn to Ta", "bonds_to_break": ["F86–Xe85"], "pairs_that_the_search_drew_together": ["Ta73–F86"]}, "outcome": "No barrier was found along this path. DFT followed it downhill to the reacted state. It starts 0.24 eV below the reactants apart, with the gas's nearest atom 3.5 Å from one of the surface's. The lowest product found with no other bond of the gas parted is F (on 3 Ta) + XeF (on 3 Ta by its Xe, 3.0 Å away, as an anion with a Bader charge of -0.5).", "values": [{"quantity": "barrier from the path's start to its end", "definition": "No saddle was found, in r²SCAN+rVV10. The other methods didn't test that.", "eV": {"r²SCAN+rVV10": 0.0}}, {"quantity": "reaction energy", "definition": "The energy of the path's end less that of the reactants apart. It's negative where the step releases energy. The product is the minimum in which this path ends, and may not be the lowest.", "eV": {"r²SCAN+rVV10": -4.97, "rev-vdW-DF2": -4.43, "RPBE": -3.6}, "agreement": "The slab's 2 methods with dispersion agree on the sign, and span 0.54 eV, or 11% of r²SCAN+rVV10's value. RPBE, without dispersion, has the same sign as r²SCAN+rVV10.", "zero_point_term_to_add_eV": {"r²SCAN+rVV10": 0.01}}, {"quantity": "reaction energy to the lowest product found", "definition": "The energy of the same bond's splitting, to the lowest product of a separate search over sites and conformers, which a learned potential proposed and DFT relaxed. No path to that product was calculated. This case's series take this value. In it Xe85 is bonded to F87, Ta81, Ta82 and Ta84; F86 is bonded to Ta73, Ta74 and Ta77.", "eV": {"r²SCAN+rVV10": -5.05, "rev-vdW-DF2": -4.42, "RPBE": -3.56}, "agreement": "The slab's 2 methods with dispersion agree on the sign, and span 0.63 eV, or 12% of r²SCAN+rVV10's value. RPBE, without dispersion, has the same sign as r²SCAN+rVV10."}], "states": {"about": "All of these are r²SCAN+rVV10's, unless a key names another method. An atom's number is its place in the cell, and a bonded neighbour is any atom within about 1.3 times the sum of the covalent radii, which at a saddle can be a mere contact. Energies count from the surface before the step, with any arriving gas far away. Where a molecule has no bound empty level, its LUMO is a state of its box. A d band's centre is taken from 10 eV below the Fermi level to 5 eV above. The dipole is the whole cell's, and is positive where its positive end is on top.", "in_order": [{"state": "the surface before the step", "is": "a minimum", "bonded_neighbours_Å": {"Ta73": "N61 2.24, N70 2.24, N72 2.24"}, "bader_charges_e": {"Ta73": 0.79}, "work_function_eV": 5.23, "d_band_centres_from_the_fermi_level_eV": {"Ta73": 0.51}, "dipole_e_Å": 0.01}, {"state": "the arriving gas", "is": "a molecule of XeF₂", "lengths_Å": {"F86–Xe85": 1.99}, "bonded_neighbours_Å": {"Xe85": "F86 1.99, F87 1.99", "F86": "Xe85 1.99"}, "bader_charges_e": {"Xe85": 1.21, "F86": -0.6}, "homo_lumo_gap_eV": {"r²SCAN+rVV10": 4.71}}, {"state": "the path's start", "is": "no minimum, but the point from which DFT's free relaxation began, as the potential's search placed it", "energy_eV": -0.24, "lengths_Å": {"F86–Xe85": 2.02, "Ta73–F86": 3.48}}, {"state": "the path's end", "is": "a minimum", "energy_eV": -4.97, "lengths_Å": {"F86–Xe85": 3.68, "Ta73–F86": 2.21}, "bonded_neighbours_Å": {"Ta73": "F86 2.21, N72 2.22, N70 2.22, N61 2.25, Xe85 3.11", "Xe85": "F87 2.19, Ta84 3.07, Ta82 3.08, Ta73 3.11", "F86": "Ta74 2.18, Ta77 2.18, Ta73 2.21"}, "bader_charges_e": {"Ta73": 1.12, "Xe85": 0.23, "F86": -0.77, "sum over the atoms from the gas": -1.21}, "work_function_eV": 6.59, "dipole_e_Å": -0.66, "other_bonds_since_the_reactants": "Ta73–Xe85, Ta74–F86, Ta77–F86, Ta82–Xe85 and Ta84–Xe85 formed"}]}, "structures": {"about": "Positions in Å of the reacting groups and the atoms that hold them, with the vacuum along +z. The minima and saddles are r²SCAN+rVV10's. The slab is periodic in its plane, so two bonded atoms may be printed a cell apart.", "the path's start": "N61 -1.69 5.86 13.18; N70 -4.23 4.40 13.18; N72 -1.69 2.93 13.18; Ta73 -2.54 4.40 14.67; Ta74 -2.54 7.33 14.65; Ta77 0.00 5.86 14.65; Ta82 -5.08 2.93 14.64; Ta84 -2.54 1.46 14.65; Xe85 -3.01 4.19 19.85; F86 -2.13 4.70 18.11; F87 -3.88 3.68 21.57", "the path's end": "N61 -1.69 5.85 13.21; N70 -4.23 4.39 13.19; N72 -1.70 2.92 13.19; Ta73 -2.56 4.36 14.65; Ta74 -2.56 7.35 14.65; Ta77 0.04 5.85 14.65; Ta82 -5.07 2.94 14.66; Ta84 -2.53 1.47 14.66; Xe85 -3.40 2.88 17.25; F86 -1.68 5.88 15.99; F87 -3.49 2.74 19.43"}, "notes_on_the_results": {"doubts": ["θ-TaN has the structure of WC, and isn't the usual hexagonal phase, ε. Barrier films are mostly cubic or amorphous.", "The program warned of the electronic state or energy of the lowest product (unconfirmed nonmagnetic state).", "The program warned of the electronic state or energy of the surface before the step (unconfirmed nonmagnetic state).", "The program warned of the electronic state or energy of the path's start (unconfirmed nonmagnetic state).", "The program warned of the electronic state or energy of the path's end (unconfirmed nonmagnetic state)."]}, "run_times": ["search for the step's paths with the learned potential PET-MAD and D3(BJ) (87 atoms): 943 s on 16 vCPUs (AMD EPYC).", "starts for a second search with the learned potential PET-MAD and D3(BJ) (87 atoms): 461 s on 8 vCPUs (AMD EPYC).", "searches for saddles and their ends with a learned potential, and not DFT (87 atoms): 9 s on one shared H100.", "r²SCAN+rVV10 relaxation, with the learned potential PET-MAD choosing the steps, 6 runs (84 to 87 atoms): 481 to 1,482 s each on 16 vCPUs (AMD EPYC 9755, Intel Xeon, Intel Xeon 6975P-C).", "r²SCAN+rVV10 single point, with a search for lower electronic states, 8 runs (84 to 87 atoms): 5,070 to 12,897 s each on 16 vCPUs (AMD EPYC, AMD EPYC 9755, Intel Xeon, Intel Xeon 6975P-C, Intel Xeon Platinum 8259CL, Intel Xeon Platinum 8488C).", "r²SCAN+rVV10 relaxation of a molecule in the DFT code, with the learned potential PET-MAD choosing the steps (3 atoms): 23 s on 8 vCPUs (AMD EPYC).", "r²SCAN+rVV10 single point of a molecule in the DFT code, with a search for lower electronic states (3 atoms): 21 s on 8 vCPUs (AMD EPYC).", "r²SCAN+rVV10 search for saddles and their ends in the DFT code, with the learned potential PET-MAD choosing the steps (87 atoms): 2,122 s on 16 vCPUs (AMD EPYC).", "rev-vdW-DF2 single point, with a search for lower electronic states, 3 runs (84 to 87 atoms): 575 to 975 s each on 16 vCPUs (AMD EPYC, Intel Xeon, Intel Xeon 6975P-C).", "RPBE single point, with a search for lower electronic states, 3 runs (84 to 87 atoms): 469 to 1,506 s each on 16 vCPUs (AMD EPYC, Intel Xeon, Intel Xeon 6975P-C).", "rev-vdW-DF2 single point of a molecule in the DFT code, with a search for lower electronic states (3 atoms): 26 s on 8 vCPUs (Intel Xeon).", "RPBE single point of a molecule in the DFT code, with a search for lower electronic states (3 atoms): 15 s on 8 vCPUs (Intel Xeon).", "r²SCAN+rVV10 force constants by finite differences in the DFT code, 2 runs (84 to 87 atoms): 2,682 to 2,766 s each on 16 vCPUs (Intel Xeon).", "r²SCAN+rVV10 force constants by finite differences in the DFT code (3 atoms): 111 s on 8 vCPUs (Intel Xeon)."]}